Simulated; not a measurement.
{"formula": "Ca4InSi", "space_group": "C2/c", "property": "electric field gradients and quadrupole couplings", "method": {"name": "r²SCAN", "program": "dft", "known_error": "In our tests on 74 crystals, 83 quadrupole couplings of various elements lay typically 10% from the measured ones, and within 25% four times in five, though small ones can be far off."}, "notes": ["The gradients are for atoms at rest. Vzz is the tensor's principal value of largest size. A coupling is the size of eQVzz/h, for the isotope's tabulated quadrupole moment Q (Stone, IAEA, INDC(NDS)-0833, 2021). A site's number counts its element's sites in the structure's order.", "Spin–orbit coupling is left out, which can move the gradients at and beside In. In our tests it moved some heavy elements' by next to nothing, and Bi's in Bi₂Se₃ by over half."], "caution": "Some of these results are doubtful; see the notes after them.", "values": {"sites": {"Ca1": {"Vzz_1e21_V_per_m2": -2.26, "asymmetry": 0.79, "isotope": "43Ca", "quadrupole_coupling_size_MHz": 2.23, "highest_NQR_line_MHz": 0.446}, "Ca2": {"Vzz_1e21_V_per_m2": 1.61, "asymmetry": 0.47, "isotope": "43Ca", "quadrupole_coupling_size_MHz": 1.59, "highest_NQR_line_MHz": 0.332}, "In": {"Vzz_1e21_V_per_m2": 9.68, "asymmetry": 0.99, "isotope": "115In", "quadrupole_coupling_size_MHz": 181, "highest_NQR_line_MHz": 27.6}, "Si": {"Vzz_1e21_V_per_m2": 7.12, "asymmetry": 0.11}}}, "structure": {"cell": {"a": 9.171, "b": 13.947, "c": 6.175, "beta": 109.82}, "sites": [["Ca", "8f", 0.1147, 0.1708, 0.0573], ["Ca", "8f", 0.2084, 0.4285, 0.3569], ["In", "4e", 0, 0.6339, 0.25], ["Si", "4e", 0, 0.0021, 0.25]], "relaxed_in": "r²SCAN", "starting_structure": "a calculated one from the Alexandria database"}, "ground_state": {"method": "r²SCAN", "program": "dft", "energy_above_hull_meV_per_atom": 56, "magnetic_order": "none"}, "notes_on_the_results": {"notes": ["At In, a coarser mesh of k-points changes the gradient by 9%.", "By Löwdin's projections, In's p orbital along the axis of Vzz holds 0.98 electrons, and the two across it 1.06 each on average. These counts move charge from anions to cations, so they compare only between sites with like neighbours, and to about 0.03 electron. In our tests an imbalance of under 0.2 electron followed the gradient poorly.", "At Ca1, Ca2 and Si, a coarser mesh of k-points may change the gradient by up to a quarter, or by 0.04 × 10²¹ V/m² where it is small.", "Where the asymmetry is near 1, Vzz's sign and axis say little."]}, "run_times": {"this_property": ["r²SCAN single point with electric field gradients, 2 runs (12 atoms): 12 s (288 k-points) and 25 s (528 k-points) on 16 vCPUs (AMD EPYC).", "r²SCAN single point (12 atoms, 288 k-points): 18 s on 16 vCPUs (AMD EPYC).", "Together these used 15 vCPU-minutes."]}}